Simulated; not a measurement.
{"property": "adsorption energy", "adsorbate": "SiPh(OMe)3", "adsorbate_name": "trimethoxy(phenyl)silane", "adsorbate_formula": "C9H14O3Si", "surface": "bare Cu(111)", "series": ["Adsorption of SiPh(OMe)3 on the close-packed faces of bare metals, changing the metal", "Adsorption of SiPh(OMe)3 on the metals, nitrides and oxides that meet in selective deposition, changing the surface"], "definition": "The energy of the slab with one adsorbate, less those of the relaxed clean slab and the free adsorbate, so that a negative one means binding. It has no zero-point, thermal or spin–orbit term.", "method": "Plane-wave PAW DFT, with a dipole correction and Gaussian smearing of 0.2 eV, extrapolated to none. r²SCAN+rVV10 relaxed the slabs at a cutoff of 570 eV with a shifted 2×2 mesh, and their energies are single points with a shifted 3×3 mesh. rev-vdW-DF2 and vdW-DF2 each relaxed the lowest structure and its references again, with no search of its own (so a looser form may be lower in it) and with the slab scaled to its own lattice, at 510 eV (570 for vdW-DF2). The free adsorbate is in a box, at Γ with 0.01 eV of smearing, relaxed from a conformer that the learned potential OrbMol chose. The DFT code's cutoffs are the middle of a smooth edge, and its single points have its search for lower electronic states. The slab's runs have no spin.", "slab": "The slab was cut from the bulk crystal, with 4 atomic layers. The lowest 2 are held at the bulk's places. Its pattern was then repeated in a wider cell. Its cell has 108 Cu, and one adsorbate on one side, which is 0.67 per nm².", "search": "The learned potential PET-MAD with D3 and another learned potential proposed poses from 240 starts and 64 further moves. DFT took a few steps in 10 trials, and went on to relax 4. The search was for the whole molecule, and didn't look for its reactions, whose products may lie much lower. Starts were put in contact, so a barrier may lie between the gas and a structure here.", "known_errors": "Against 16 measured energies of NH₃ and small organic molecules on Cu, Ag, Au and Pt, r²SCAN+rVV10 failed our check. It missed them by 0.22 eV on average (31% of their mean), always binding too strongly, and changes between like cases by 0.22 eV (42%). The other methods' errors in the energies were 11% in rev-vdW-DF2, 34% in vdW-DF2 and 55% in RPBE (4 cases). None of those adsorbates had Si. Against the RPA on its own structures, on Cu, Ru, Mo and TiN, r²SCAN+rVV10 bound molecules more strongly by 0.42 eV on average (44%, in 38 cases), and atoms and radicals by 0.45 eV (12%, in 17). rev-vdW-DF2 did so by 21% and 13%. In 70 random cases, two searches that were at least as thorough as this one differed by over 0.05 eV in five (by up to 1.2 eV, or about 50%), and in a sixth only one of them found a minimum with the molecule whole. So a lower structure is missed in a few per cent or more. In 25 cases, 1.3 to 2 times the area moved the energy by 0.02 eV on average (1%), and 0.19 at most. On ten metallic faces two more held layers moved CO's and O's energies by 0.06 eV on average (2%), and by 0.13 at most.", "adsorption_energy_eV": {"r²SCAN+rVV10": -1.49, "rev-vdW-DF2": -1.06, "vdW-DF2": -0.83}, "agreement": "The 3 functionals agree on the sign. They span 0.66 eV, or 44% of r²SCAN+rVV10's value.", "log10_of_the_desorption_rate_per_s": {"about": "Only an estimate, which takes the binding energy for the barrier. Its prefactor of 1e16 per second is assumed, and could be off by two or three powers of ten. Each 0.1 eV of error in the energy is about another, and r²SCAN+rVV10 mostly binds too strongly, so the true rate is probably higher, and may lie outside the range. A reaction may come first.", "150 °C": {"r²SCAN+rVV10": -2, "range_over_the_functionals": [-2, 6]}, "300 °C": {"r²SCAN+rVV10": 3, "range_over_the_functionals": [3, 9]}}, "in_r²SCAN+rVV10": {"geometry": {"about": "A bond here is a distance within 0.4 Å of the sum of two covalent radii, or 0.3 Å with H.", "binding": "1 of its O is bonded to 1 Cu of the surface.", "bonds_to_the_surface": {"adsorbate O (which had bonds to 1 C and 1 Si) to surface Cu": {"ang": [2.33], "bond_index_ICOBI": [0.07]}}, "height_of_its_lowest_O_over_the_outermost_Cu_ang": 2.4, "its_most_changed_bonds_free_and_adsorbed_ang": {"C–O": [[1.42, 1.436], [1.422, 1.438], [1.419, 1.423]], "C–C": [[1.4, 1.412], [1.401, 1.411], [1.39, 1.398], [1.39, 1.398]]}, "angles_free_and_adsorbed_deg": {"at its bonded O": [[122.7], [126.9]]}, "largest_move_in_the_slab_but_for_H_ang": {"Cu": 0.08}, "shortest_distance_to_its_periodic_images_ang": 4.9}, "parts_of_the_energy_eV": {"straining_the_slab": 0.08, "straining_the_adsorbate": 0.15, "between_its_periodic_images_without_the_slab": 0.0, "joining_the_two_in_those_shapes": -1.72}, "rVV10's_term_within_the_whole_eV": -0.99, "bader_charges_e": {"net_on_the_adsorbate's_atoms": -0.08, "at_its_closest_bonds_before_and_after": {"adsorbate O (which had bonds to 1 C and 1 Si)": [-1.42, -1.43], "surface Cu": [-0.03, 0.1]}}, "dipole_of_the_free_adsorbate_debye": 0.9, "work_function_clean_and_covered_eV": [4.94, 3.53], "d_band_centre_of_the_clean_site_from_the_fermi_level_eV": {"Cu": -2.6}, "other_relaxed_structures": [{"binding": "3 of its C are each bonded to 1 Cu of the surface; 1 of its O is bonded to 1 Cu of the surface.", "closest_bonds": ["adsorbate C (which had bonds to 2 C and 1 Si) to surface Cu, 2.27 Å", "adsorbate C (which had bonds to 2 C and 1 H) to surface Cu, 2.34 Å"], "energy_from_the_same_zero_eV": -1.48}, {"binding": "2 of its O are each bonded to 1 Cu of the surface.", "closest_bonds": ["adsorbate O (which had bonds to 1 C and 1 Si) to surface Cu, 2.27 Å", "adsorbate O (which had bonds to 1 C and 1 Si) to surface Cu, 2.27 Å"], "energy_from_the_same_zero_eV": -1.45}], "structure": {"about": "In Å, from the slab's nearest atom, with z along the outward normal.", "cell_ang": [[13.081, 0.0, 0.0], [-6.541, 11.329, 0.0], [0.0, 0.0, 30.0]], "adsorbate": ["Si 0.65 1.26 2.94", "C 3.17 0.07 2.53", "C 4.57 0.07 2.56", "C 5.27 1.28 2.58", "C 4.57 2.49 2.55", "C 3.17 2.49 2.52", "C 2.45 1.28 2.52", "H 2.64 -0.88 2.56", "H 5.11 -0.87 2.60", "H 6.35 1.27 2.64", "H 5.11 3.43 2.60", "H 2.64 3.43 2.54", "C -1.17 3.26 2.97", "O 0.00 2.66 2.40", "H -1.18 4.31 2.68", "H -2.07 2.78 2.58", "H -1.15 3.18 4.06", "C -0.99 -0.95 2.99", "O -0.06 -0.08 2.32", "H -0.79 -1.96 2.66", "H -2.01 -0.67 2.70", "H -0.87 -0.87 4.07", "C 1.11 2.00 5.48", "O 0.44 1.15 4.56", "H 2.17 1.75 5.53", "H 1.01 3.05 5.20", "H 0.66 1.85 6.46"], "nearest_atoms_of_the_slab": ["Cu 0.00 0.00 0.00", "Cu 0.01 2.57 -0.01", "Cu 2.19 1.28 -0.02", "Cu 4.41 2.58 -0.05", "Cu 4.41 -0.02 -0.05", "Cu 2.21 3.83 -0.10", "Cu 2.21 -1.27 -0.10", "Cu 6.58 1.28 -0.09", "Cu -2.19 -1.25 -0.11", "Cu -2.18 3.81 -0.11", "Cu 0.02 -2.52 -0.10", "Cu -2.20 1.28 -0.10", "Cu 6.58 3.82 -0.09", "Cu 6.58 -1.26 -0.09", "Cu 0.02 5.08 -0.09", "Cu 4.39 5.09 -0.09", "Cu 4.39 -2.53 -0.09", "Cu -4.34 2.54 -0.08", "Cu -2.16 -3.75 -0.08", "Cu -2.16 6.31 -0.08", "Cu -4.34 0.02 -0.07"]}}, "as_the_other_functionals_relaxed_it": {"rev-vdW-DF2": {"lattice_longer_by_percent": 1.3, "binding": "Its O is near enough to the surface's Cu for a long or partial bond.", "distance_from_its_O_to_Cu_ang": 2.45}, "vdW-DF2": {"lattice_longer_by_percent": 5.4, "binding": "No atom of it is within bonding distance of the surface, and it has no ordinary hydrogen bond.", "distance_from_its_O_to_Cu_ang": 2.86}}, "orbital_levels_from_the_vacuum_eV": {"about": "An empty level within 1.2 eV of the vacuum is left out.", "r²SCAN+rVV10": {"free_adsorbate": {"highest_filled": -6.49, "lowest_empty": -1.35}}}, "runs_below": "They are those on the slab with its adsorbate, and any that ran out of memory. The references' had like inputs, and are left out with their warnings. The first steps were stopped after six on purpose, which the DFT code can call a failure.", "run_times": ["relaxations with a learned potential, and not DFT (135 atoms): 61 s on one shared H100.", "search for poses with the learned potential PET-MAD-S 1.6.0 and D3 (135 atoms): 2,520 s on 16 vCPUs (AMD EPYC).", "r²SCAN+rVV10 first steps from several poses in the DFT code, 3 runs (135 atoms): 1,437 to 3,010 s each on 8 vCPUs (AMD EPYC).", "r²SCAN+rVV10 relaxation, 4 runs (135 atoms): 1,163 to 2,610 s each on 8 vCPUs (AMD EPYC).", "r²SCAN+rVV10 single point, 3 runs (135 atoms): 519 to 1,168 s each on 16 vCPUs (AMD EPYC).", "rev-vdW-DF2 relaxation (135 atoms): 2,171 s on 8 vCPUs (AMD EPYC).", "rev-vdW-DF2 single point (135 atoms): 170 s on 16 vCPUs (AMD EPYC).", "run in the DFT code that needed more memory: 160 s on 8 vCPUs (AMD EPYC).", "vdW-DF2 relaxation (135 atoms): 1,706 s on 16 vCPUs (AMD EPYC).", "vdW-DF2 single point (135 atoms): 164 s on 32 vCPUs (AMD EPYC)."]}